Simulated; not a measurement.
{"formula": "AlPSe", "space_group": "C2/m", "property": "lattice thermal conductivity", "of": {"temperature_K": 300}, "method": {"name": "the phonons' Boltzmann equation with three-phonon, four-phonon and isotope scattering, and wave-like tunnelling between branches, on forces from r²SCAN+rVV10", "program": "The DFT code, phono3py 4.13 and FourPhonon 1.3, with our own scripts for the force constants", "known_error": "In our test of r²SCAN+rVV10 near 300 K on 14 crystals of layers or chains, and none of molecules, it was typically a factor of 1.4 from the measured value, and mostly too high."}, "notes": ["The conductivity is a mean over directions, for the perfect lattice as it is at 0 K, whether or not that survives to this temperature.", "The force constants were fitted to the forces in 244 randomly displaced supercells, with Born charges found by perturbation theory with r²SCAN.", "Across weak bonds the value is the least sure: in three layered crystals, other random supercells moved it by 11 to 24%, and the ratio of the best direction to the worst by up to 37%.", "The strongest bonds set the cubic forces' share, which says little of a loosely held atom.", "The carriers' medians are weighted by the heat that each mode carries, and that of the free path needn't be the product of the other two. These medians follow whichever modes still carry the heat, so more scattering can raise them.", "The carriers' speed along a direction is only its part that way, and the figures that name no direction are of the mean.", "Branches are counted from the lowest at each wavevector.", "The phonons' mesh has 2,090 wavevectors, and a listed mode's share of the heat is that of all its equivalent wavevectors together. The modes nearest Γ also stand for the longer waves that the mesh misses, so their shares, and those of the lowest frequencies, depend on the mesh.", "The grains' walls are taken to scatter every phonon. The values by axis within one grain include tunnelling.", "The crystal is taken as perfectly ordered, and any mixing of its elements on one kind of site, as in a solid solution, would usually lower the conductivity, and greatly if their masses differ widely.", "Wavevectors q are in the reciprocal axes of the conventional cell."], "caution": "The crystal's structure or ground state is in some doubt; see the notes after the results.", "structure": {"cell": {"a": 12.816, "b": 3.6, "c": 6.91, "beta": 116.73}, "sites": [["Al", "4i", 0.1963, 0, 0.1158], ["P", "4i", 0.1844, 0, 0.442], ["Se", "4i", 0.3935, 0, 0.1376]], "relaxed_in": "r²SCAN+rVV10", "starting_structure": "a calculated one from the Alexandria database"}, "values": {"conductivity_W_per_m_K": 12, "conductivity_by_axis_W_per_m_K": {"a": 2.5, "b": 26, "c": 7.5}, "principal_conductivities_W_per_m_K": [1.3, 7.5, 26], "isotopically_pure_conductivity_W_per_m_K": 12, "conductivity_in_100_nm_grains_W_per_m_K": 6.9, "conductivity_by_axis_within_one_100_nm_grain_W_per_m_K": {"a": 1.4, "b": 16, "c": 4.1}, "frequency_below_which_heat_is_carried_in_100_nm_grains_cm-1": {"50%": 80, "90%": 164}, "percent_of_heat_by_the_lowest_three_branches_in_100_nm_grains": 53, "lattice_thermal_diffusivity_mm2_per_s": 7.6, "isochoric_heat_capacity_MJ_per_m3_K": 1.53, "heat_carriers": {"median_free_path_nm": 47, "median_speed_km_per_s": 2.6, "median_lifetime_ps": 17, "percent_of_heat_capacity_that_carries_half_the_heat": 3.0}, "heat_carriers_along_the_best_direction": {"median_speed_km_per_s": 2.5, "median_lifetime_ps": 13, "percent_of_heat_capacity_that_carries_half_the_heat": 2.8}, "heat_carriers_along_the_worst_direction": {"median_speed_km_per_s": 1.2, "median_lifetime_ps": 30, "percent_of_heat_capacity_that_carries_half_the_heat": 0.33}, "frequency_below_which_heat_is_carried_cm-1": {"50%": 57, "90%": 144}, "percent_of_heat_by_frequency_cm-1": {"0 to 20": 7, "20 to 40": 27, "40 to 60": 19, "60 to 80": 12, "80 to 100": 8, "100 to 120": 9, "120 to 140": 8, "140 to 160": 4, "160 to 180": 2, "over 180": 5}, "percent_of_heat_by_branch": {"1": 15, "2": 21, "3": 30, "4": 8, "5": 6, "6": 8, "7 to 18": 11}, "modes_that_carry_the_most_heat": [{"branch": 3, "at": "q = (1/5, 1/19, −1/11)", "equivalent_wavevectors": 4, "frequency_cm-1": 35, "speed_km_per_s": 5.3, "lifetime_ps": 140, "percent_of_heat": 3.2}, {"branch": 3, "at": "q = (0, 1/19, 0)", "equivalent_wavevectors": 2, "frequency_cm-1": 29, "speed_km_per_s": 5.8, "lifetime_ps": 190, "percent_of_heat": 3.1}, {"branch": 3, "at": "q = (0, 1/19, 1/11)", "equivalent_wavevectors": 4, "frequency_cm-1": 35, "speed_km_per_s": 5.3, "lifetime_ps": 97, "percent_of_heat": 2.3}, {"branch": 3, "at": "q = (1/5, 1/19, 0)", "equivalent_wavevectors": 4, "frequency_cm-1": 32, "speed_km_per_s": 5.4, "lifetime_ps": 86, "percent_of_heat": 2.1}, {"branch": 2, "at": "q = (0, 1/19, 0)", "equivalent_wavevectors": 2, "frequency_cm-1": 15, "speed_km_per_s": 3.1, "lifetime_ps": 250, "percent_of_heat": 1.1}, {"branch": 2, "at": "q = (1/5, 0, −1/11)", "equivalent_wavevectors": 2, "frequency_cm-1": 14, "speed_km_per_s": 2.8, "lifetime_ps": 270, "percent_of_heat": 1.1}, {"branch": 3, "at": "q = (2/5, 1/19, −1/11)", "equivalent_wavevectors": 4, "frequency_cm-1": 38, "speed_km_per_s": 4.7, "lifetime_ps": 59, "percent_of_heat": 0.9}, {"branch": 2, "at": "q = (1/5, 1/19, 0)", "equivalent_wavevectors": 4, "frequency_cm-1": 16, "speed_km_per_s": 2.9, "lifetime_ps": 120, "percent_of_heat": 0.9}], "heat_capacity_weighted_anharmonic_linewidth_percent_of_frequency": 0.84, "cubic_forces_at_classical_thermal_displacements_percent_of_harmonic": 16, "four_phonon_percent_of_heat_carrying_phonons_scattering": 9, "tunnelling_percent_of_conductivity": 0}, "ground_state": {"method": "r²SCAN+rVV10", "program": "dft", "energy_above_hull_meV_per_atom": 131, "magnetic_order": "none"}, "notes_on_the_results": {"notes": ["The direction of the lowest principal value lies 1° from the normal to b and c.", "The conductivity would be 13% higher without four-phonon scattering, and 10% lower in the relaxation-time approximation.", "Our own correction for the longest sound waves, which phono3py's mesh samples poorly, gives 8% of the conductivity.", "By the fitted force constants, the lowest optical mode at Γ is 89 cm⁻¹, moving the atoms mostly along c, with 84% of its kinetic energy on Se and 16% on Al; and the lowest mode of the waves that double the cell, at the zone-boundary point q = (1, 0, 0), is 19 cm⁻¹, moving the atoms mostly along c, with 57% of its kinetic energy on Se, 23% on P and 21% on Al. Under 40 cm⁻¹ the fit can be off by tens of cm⁻¹, and can hide a weak instability. A mode can be low because its atoms are heavy, so these shares needn't show which atom is held most loosely.", "A separate calculation of its harmonic spectrum, by frozen waves, found no imaginary mode at its own wavevectors.", "The remaining notes are on the crystal's structure and ground state.", "At its size, the gap in r²SCAN+rVV10 is typically 20 to 40% too narrow, by our tests, and can be under half the real one."]}, "run_times": {"this_property": ["Drawing of randomly displaced supercells: 2 s on 4 vCPUs (Intel Xeon).", "r²SCAN+rVV10 single point, 122 runs: from 10 s (18 atoms, 12 k-points) to 36 s (24 atoms, 12 k-points) on 4 vCPUs (Intel Xeon), summing to 37 min.", "r²SCAN+rVV10 single point, 126 runs: from 4 s (30 atoms, 10 k-points) to 19 s (30 atoms, 12 k-points) on 16 vCPUs, summing to 19 min.", "r²SCAN DFPT permittivity and Born charges with their ground state (6 atoms, 200 k-points, further k-points of its own for the field's response): 15 s on 16 vCPUs (AMD EPYC).", "phono3py and FourPhonon, phonon Boltzmann transport with three-phonon scattering and randomly sampled four-phonon processes, after a fit of force constants to given forces (6 atoms, 2,090 three-phonon q-points): 6.0 min on 16 vCPUs (AMD EPYC).", "Together these used 9.3 vCPU-hours."]}}